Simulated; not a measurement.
{"material": "amorphous Ta₉₀Ti₁₀ oxide", "family": "optical oxide films and glasses", "design": {"base": "Ta", "second": "Ti", "second_percent": 10, "third": null, "third_percent": 0, "fourth": null, "fourth_percent": 0}, "nominal_atomic_percent": {"O": 71.01, "Ta": 26.09, "Ti": 2.9}, "method": "One cell of this glass, which learned potentials quenched from the melt and DFT then relaxed. One cell's values scatter about the glass's. Springs kept the hot anions from pairing. So fast a quench leaves more disorder than a real glass has, and the composition may really crystallise or unmix. VASP then calculated the cells in r²SCAN+rVV10 at one k-point, without spin. A cell counts as relaxed if no force is over 0.15 eV/Å. A learned potential proposes how the ions follow a strain or a field, and directions in which it slides are pinned. That can leave one cell's modulus a fifth too high. The moduli are Voigt's averages, an upper bound. Neighbours are counted within 1.32 times the cation's usual distance to its three nearest anions, and their means are over the cations. The mean bond length averages each kind of bond's median. The formation energy is from the elements' crystals and molecules, whose runs had their own cutoff and k-meshes, with no correction. The electrons' responses are plain r²SCAN's. The spectrum is of independent electrons on a finer mesh, with the empty bands raised by HSE06's shift. Tauc's line is fitted where α is 30,000 to 200,000 per cm, and no gap is given where it ends well below the cells' lowest transitions. The index is at 633 nm, from ε∞ in a finite field, with that spectrum's dispersion.", "check_against_measurements": {"summary": "Against measurements on dense films and bulk glasses of oxides and oxynitrides, this method's mean error, and its root-mean-square error in a change, were: density 1% low and 5% (45 cases); Young's modulus 18% low and 21% (29 cases); index 1% high and 3% (34 cases); dielectric constant κ 3% low and 37% (76 cases); Tauc gap 13% low and 23% (31 cases, and 1 with no value). Over amorphous materials of all sorts, they were 1% high and 2% for 50 bond lengths, and 1% high and 13% for 53 coordination numbers. No formation energy or thermal conductivity was compared.", "properties": {"density": {"bar": "met", "least_change_taken_as_resolved": "12%"}, "Young's modulus": {"bar": "missed, with an error in a change of 21% (23% among films), against a bar of 11% and 64% for predicting no change", "least_change_taken_as_resolved": "26%"}, "refractive index": {"bar": "missed, with an error in a change of 4.1% among films, against a bar of 3.5% and 19% for predicting no change", "least_change_taken_as_resolved": "7%"}, "dielectric constant κ": {"bar": "missed, with an error in a change of 37% (45% among films), against a bar of 15% and 90% for predicting no change", "least_change_taken_as_resolved": "57%"}, "Tauc gap": {"bar": "missed, with an error in a change of 23%, against a bar of 9% and 39% for predicting no change", "least_change_taken_as_resolved": "26%"}, "mean bond length": {"bar": "missed, with an error in a change of 2.7% among films, against a bar of 2% and 22% for predicting no change", "least_change_taken_as_resolved": "4%"}, "mean coordination number": {"bar": "missed, with an error in a change of 13% (15% among films), against a bar of 10% and 69% for predicting no change", "least_change_taken_as_resolved": "17%"}}}, "atoms_in_the_cell": {"O": 71, "Ta": 26, "Ti": 3}, "density_g_per_cm3": 7.017, "youngs_modulus_gpa": 96.703, "mean_coordination": 5.621, "mean_bond_length_angstrom": 1.953, "formation_energy_ev_per_atom": -3.05, "bulk_modulus_gpa": 74.371, "shear_modulus_gpa": 37.678, "failures": [], "structure_from_the_learned_potential": {"cubic_cell_side_angstrom": 11.342, "positions_angstrom": {"O": [[7.775, 4.664, 8.99], [1.348, 2.886, 6.689], [6.769, 7.604, 4.314], [4.018, 11.174, 10.519], [3.145, 4.884, 7.793], [3.885, 10.235, 4.282], [10.724, 5.933, 2.675], [10.929, 4.36, 11.153], [10.71, 0.842, 6.94], [2.248, 5.55, 3.329], [11.34, 9.685, 6.402], [4.137, 6.581, 1.458], [10.819, 8.787, 8.897], [7.518, 0.383, 6.61], [5.302, 9.329, 6.073], [11.033, 0.37, 9.625], [9.571, 10.704, 4.498], [6.963, 7.701, 0.039], [5.075, 1.453, 0.963], [4.409, 6.98, 6.978], [5.417, 9.185, 1.984], [1.088, 5.524, 6.081], [4.373, 4.927, 4.906], [7.064, 10.631, 0.349], [7.696, 2.965, 6.742], [6.841, 1.877, 4.546], [8.262, 5.511, 0.53], [10.772, 9.795, 0.477], [3.889, 9.539, 8.162], [1.422, 1.695, 11.339], [5.345, 0.396, 7.676], [5.855, 6.883, 9.19], [2.301, 11.12, 6.002], [5.727, 4.818, 10.933], [9.001, 5.635, 5.93], [1.816, 8.101, 10.155], [8.89, 6.853, 9.504], [0.999, 1.519, 4.322], [11.275, 3.88, 4.444], [4.558, 1.063, 5.436], [9.49, 1.152, 0.055], [4.104, 8.559, 10.918], [1.518, 10.473, 8.573], [3.407, 3.046, 0.215], [11.148, 0.879, 1.978], [4.271, 7.478, 3.905], [6.648, 5.54, 6.63], [1.353, 3.526, 9.408], [0.908, 10.052, 3.674], [0.909, 3.441, 1.865], [7.285, 1.051, 9.738], [8.121, 0.777, 2.301], [9.246, 8.202, 5.516], [8.972, 10.467, 8.388], [1.816, 10.685, 0.025], [7.197, 8.146, 7.241], [2.848, 0.509, 2.304], [1.614, 7.972, 1.625], [9.569, 3.436, 2.132], [0.422, 7.537, 4.542], [10.033, 8.614, 2.843], [5.024, 4.3, 2.405], [7.124, 2.871, 0.689], [6.27, 9.613, 9.322], [5.168, 3.252, 7.102], [9.714, 1.923, 4.488], [6.824, 10.395, 4.051], [0.243, 5.883, 8.654], [10.26, 3.684, 7.201], [10.668, 6.987, 0.26], [2.143, 5.51, 11.273]], "Ta": [[7.222, 11.086, 8.462], [1.433, 3.716, 11.25], [5.932, 9.16, 0.127], [10.967, 2.417, 6.002], [2.767, 7.228, 0.392], [5.4, 8.226, 7.912], [0.645, 5.717, 4.246], [8.089, 0.47, 4.112], [6.153, 1.805, 6.307], [10.683, 7.15, 9.66], [4.768, 5.055, 6.659], [7.718, 1.101, 0.418], [1.346, 4.513, 7.695], [10.664, 9.156, 4.72], [4.121, 10.821, 6.376], [9.903, 5.036, 1.222], [5.418, 9.046, 3.895], [7.781, 7.094, 5.791], [11.04, 2.461, 2.96], [11.289, 0.235, 0.114], [7.176, 5.926, 10.242], [10.907, 10.581, 8.042], [2.687, 9.801, 9.798], [2.121, 11.321, 4.056], [5.292, 3.453, 0.827], [3.243, 0.959, 0.515]], "Ti": [[8.447, 4.421, 7.255], [11.092, 8.339, 1.521], [4.043, 5.836, 3.222]]}}, "structure_relaxed_by_dft": {"cubic_cell_side_angstrom": 11.23, "positions_angstrom": {"O": [[7.877, 4.807, 8.894], [1.437, 3.094, 6.471], [6.792, 7.603, 4.171], [4.209, 10.693, 10.623], [3.021, 5.067, 7.776], [3.768, 10.08, 4.316], [10.508, 5.947, 2.651], [10.711, 4.106, 10.944], [10.801, 0.924, 6.891], [2.204, 5.416, 3.324], [0.092, 9.549, 6.305], [4.099, 6.38, 1.452], [10.681, 8.772, 8.748], [7.328, 0.394, 6.343], [5.355, 9.316, 5.988], [10.94, 0.214, 9.63], [9.348, 10.62, 4.645], [6.671, 7.674, 11.225], [5.172, 1.387, 0.827], [4.367, 7.024, 6.753], [5.137, 9.135, 1.935], [0.926, 5.763, 6.038], [4.27, 4.796, 4.924], [6.999, 10.479, 0.4], [7.6, 2.834, 6.954], [6.713, 2.097, 4.533], [8.145, 5.479, 0.591], [10.82, 9.411, 0.545], [3.882, 9.427, 8.048], [1.435, 1.553, 0.02], [5.266, 0.468, 7.624], [5.804, 6.734, 8.954], [2.234, 11.078, 5.997], [5.677, 4.814, 10.781], [8.879, 5.389, 5.69], [1.624, 7.956, 10.033], [8.816, 7.015, 9.667], [0.992, 1.62, 4.305], [11.137, 3.918, 4.337], [4.426, 1.091, 5.371], [9.398, 0.93, 0.154], [4.013, 8.195, 10.62], [1.589, 10.389, 8.492], [3.397, 2.907, 0.177], [11.079, 0.8, 2.019], [4.28, 7.33, 3.882], [6.589, 5.468, 6.521], [1.308, 3.423, 9.19], [0.865, 10.111, 3.658], [0.808, 3.442, 1.795], [7.244, 1.019, 9.643], [7.98, 0.886, 2.381], [9.371, 7.894, 5.44], [8.926, 10.488, 8.094], [1.922, 10.505, 0.031], [7.246, 8.024, 7.077], [2.93, 0.592, 2.32], [1.695, 7.841, 1.595], [9.391, 3.382, 2.134], [0.475, 7.634, 3.959], [9.754, 8.727, 2.8], [5.025, 4.174, 2.41], [7.125, 2.904, 0.61], [6.284, 9.528, 9.126], [5.032, 3.292, 7.194], [9.603, 1.941, 4.501], [6.647, 10.392, 3.912], [0.106, 5.875, 8.651], [10.258, 3.727, 7.17], [10.659, 6.748, 0.376], [2.071, 5.305, 11.12]], "Ta": [[7.17, 11.029, 8.296], [1.35, 3.52, 11.056], [5.681, 9.206, 0.111], [10.94, 2.477, 5.911], [2.743, 7.0, 0.361], [5.454, 8.15, 7.768], [0.612, 5.734, 4.207], [7.896, 0.57, 4.219], [5.977, 1.91, 6.264], [10.657, 7.231, 9.708], [4.675, 5.094, 6.659], [7.618, 1.072, 0.485], [1.237, 4.601, 7.632], [10.524, 9.161, 4.643], [4.055, 10.708, 6.357], [9.806, 4.94, 1.141], [5.345, 8.957, 3.849], [7.77, 6.944, 5.621], [10.867, 2.435, 2.91], [11.171, 11.205, 0.231], [7.141, 6.002, 10.181], [10.887, 10.515, 7.932], [2.67, 9.554, 9.713], [2.13, 0.082, 4.069], [5.282, 3.43, 0.765], [3.292, 0.863, 0.524]], "Ti": [[8.391, 4.357, 7.194], [11.004, 7.914, 1.904], [4.019, 5.681, 3.216]]}}, "run_times": ["melt and quench on the learned potential PET-MAD-S 1.6 (with VASP's single points, to correct its pressure), 6 runs (100 atoms): 4,305 to 9,550 s each on 4 vCPUs (AMD EPYC, Intel Xeon).", "r²SCAN+rVV10 relaxation in VASP, 6 runs (100 atoms): 669 to 3,731 s each on 16 vCPUs (AMD EPYC, Intel Xeon).", "r²SCAN response to a field in VASP, 4 runs (100 atoms): 1,489 to 3,689 s each on 16 vCPUs (AMD EPYC, Intel Xeon).", "r²SCAN+rVV10 force constants in VASP, 4 runs (100 atoms): 542 to 1,099 s each on 16 vCPUs (AMD EPYC, Intel Xeon).", "r²SCAN+rVV10 elastic constants in VASP, 6 runs (100 atoms): 961 to 2,087 s each on 16 vCPUs (AMD EPYC, Intel Xeon).", "HSE06 levels in VASP, 4 runs (100 atoms): 225 to 354 s each on 16 vCPUs (AMD EPYC, Intel Xeon).", "r²SCAN optical spectrum in VASP, 4 runs (100 atoms): 628 to 964 s each on 16 vCPUs (AMD EPYC, Intel Xeon)."]}